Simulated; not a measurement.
{"formula": "Ru", "space_group": "P6_3/mmc", "property": "the elastic constants, and the bulk, shear and Young's moduli", "method": {"name": "small strains, starting from the crystal as relaxed in RPBE", "program": "our DFT code", "run_in": "RPBE", "as_run": ["Our DFT code strained the relaxed crystal, in RPBE."], "in_general": "The cell is strained slightly along each independent direction, its atoms are relaxed, and the elastic constants are read from the stresses, in the ground state's own method and magnetic order. The moduli are Hill's means for a dense polycrystal at 0 K. They say how a perfect crystal gives at first, and nothing of when it yields or breaks. Our DFT code, VASP or ABINIT gives the forces and stresses, and our own scripts fit the constants to them. Outside our DFT code they also relax the atoms, and they correct VASP's stress for its cutoff."}, "notes": ["Our DFT code strained the relaxed crystal, in RPBE."], "values": {"bulk_modulus_in_GPa": 297, "shear_modulus_in_GPa": 188, "Young's_modulus_in_GPa": 465}, "structure": {"cell": {"a": 2.735, "c": 4.311}, "sites": [["Ru", "2c", "1/3", "2/3", 0.25]], "relaxed_in": "RPBE", "starting_structure": "a measured one from the Crystallography Open Database"}, "notes_on_the_results": {"notes": ["Elastic constants in GPa (atoms relaxed under strains of about 2%, x along a and y in the plane of a and b): C₁₁ = 541, C₁₂ = 171, C₁₃ = 161, C₃₃ = 611, C₄₄ = 178.", "A polycrystal, by Hill's mean: bulk modulus 297 GPa, shear modulus 188 GPa, Young's modulus 465 GPa, Poisson's ratio 0.24."]}, "run_times": {"this_calculation": ["Our DFT code, RPBE relaxation in a fixed cell for the elastic constants, 2 runs (2 atoms, 17,100 k-points, 1 step): 6 to 7 s each on 4 vCPUs (Intel Xeon).", "Our DFT code, RPBE relaxation in a fixed cell for the elastic constants, 2 runs (2 atoms, 17,100 k-points, 3 steps): 20 to 24 s each on 16 vCPUs (AMD EPYC).", "Together these used 13 vCPU-minutes."]}}